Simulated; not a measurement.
{"formula": "KPO3", "space_group": "P2_1/c", "property": "point defect", "of": {"defect": "Ca on K's site", "site": ["K", "4e", 0.2282, 0.082, 0.8784]}, "method": {"name": "HSE06 supercell at one k-point, with the atoms held where r²SCAN left them after a search in PBEsol, and corrected for its size", "program": "VASP 6.6.1, with our DFT code for the band gap and the permittivities, and pydefect 0.10.1 for the correction"}, "notes": ["This Ca has its usual valence at a charge of +1, so at −1 the last electrons may be trapped on the host's atoms beside it. Only the nearest neighbours are listed, so longer bonds may be left out.", "The remaining notes are on the crystal's structure and ground state.", "The gap in r²SCAN is typically 20 to 30% too narrow, by our tests."], "caution": "Some of these results are doubtful; see the notes after them.", "values": {"host_band_gap_eV": 7.04, "stable_charges": [1, -1], "transition_levels": [{"charges": "+1/-1", "above_valence_band_eV": 5.42, "below_conduction_band_eV": 1.61}]}, "structure": {"cell": {"a": 7.371, "b": 11.976, "c": 11.913, "beta": 114.96}, "sites": [["K", "4e", 0.0746, 0.1425, 0.4198], ["K", "4e", 0.2282, 0.082, 0.8784], ["K", "4e", 0.3056, 0.744, 0.9002], ["P", "4e", 0.2495, 0.171, 0.1769], ["P", "4e", 0.2825, 0.5715, 0.6541], ["P", "4e", 0.3914, 0.5549, 0.1638], ["O", "4e", 0.1037, 0.2379, 0.2045], ["O", "4e", 0.1526, 0.6617, 0.6644], ["O", "4e", 0.1614, 0.045, 0.1437], ["O", "4e", 0.2727, 0.5484, 0.0278], ["O", "4e", 0.2846, 0.5737, 0.2439], ["O", "4e", 0.3175, 0.2096, 0.0824], ["O", "4e", 0.36, 0.5768, 0.5576], ["O", "4e", 0.439, 0.1505, 0.3094], ["O", "4e", 0.4678, 0.5553, 0.79]], "relaxed_in": "r²SCAN", "starting_structure": "a measured one from the Crystallography Open Database"}, "ground_state": {"method": "r²SCAN", "program": "our DFT code", "energy_above_hull_meV_per_atom": 0, "magnetic_order": "none"}, "notes_on_the_results": {"notes": ["Charges from +1 to −1 were calculated, in a supercell of 120 atoms whose images lie 11.9 Å apart. There, at one mean-value k-point, away from Γ, VASP relaxed 13 defect structures with PBEsol, and then, with r²SCAN, the best at each charge that the defect held. A relaxation stops, often at its first step in the second functional, once it is predicted to gain under 4 meV more in the first or 8 meV in the second, and that gain is counted. One that runs out of steps may have up to 50 meV left. The size correction (after Kumagai and Oba) uses a static permittivity of 4.8 to 5.5 by axis. Of three sites it is on the one that is lowest at a charge of +1, by 0.06 and 0.37 eV in PBEsol. Its other charges were started only there, and on another site its levels may differ.", "VASP then ran HSE06 on three of the defect's structures and on the perfect cell, with the atoms held. Those are the states that were stable in r²SCAN or might become so, and the hybrid hasn't tested any other charge. The valence-band top is the perfect cell's highest level, moved by r²SCAN's step from its k-point to the true top, and the gap of 7.0 eV is HSE06's by our DFT code.", "As the Fermi level rises through the gap, the defect's charge goes from +1 to −1. (+1/−1) lies 5.42 eV above the valence-band top and 1.61 eV below the conduction-band bottom. It takes more than one electron at once (negative U), and there the charge 0 lies 0.85 eV higher.", "Counting from the valence-band top, the study from r²SCAN's energies, in the same gap, has (+1/−1) at 5.32 eV.", "At a charge of +1, it has 7 O at 2.34 to 3.35 Å, where K had 7 O at 2.60 to 3.16 Å. At a charge of −1, it has 6 O at 2.26 to 2.52 Å, where K had 7 O at 2.60 to 3.16 Å (of which 1 O is now 3.57 Å away), and lies 0.3 Å off the site, and 2 O atoms have moved 1.3 to 1.5 Å off their sites.", "At a charge of −1 the extra electrons spread widely from each of the search's usual starting structures that settled in PBEsol, whose conduction band lies too low. So four distorted starting structures were relaxed again at a k-point where that band lies 0.63 eV higher. The lowest structure that kept those electrons localised was relaxed in r²SCAN at the usual k-point, and kept them there too.", "HSE06 often makes so wide a gap too narrow, by a few tenths of an eV or, in the widest, by over 2 eV, so levels may lie further from one edge or both than is given, and one just inside the true gap may be missed.", "Another form of this crystal is 5 meV per atom lower, so this one may be unstable to a distortion that this supercell can't hold."], "on_the_method": {"known_error": "Twenty donors' levels were 0.13 eV from measured ones on average, but the eight deeper than 0.1 eV were 0.3 off and the worst 1.2."}}, "run_times": {"this_property": ["Our DFT code, r²SCAN single point (60 atoms, 12 k-points): 10 s on 16 vCPUs (Intel Xeon).", "Our DFT code, HSE06 single point with band energies (60 atoms, 6 k-points, bands at 1 k-point): 5.4 min on 32 vCPUs (AMD EPYC).", "Our DFT code, r²SCAN single point with band energies (60 atoms, 24 k-points, bands at 4 k-points): 31 s on 16 vCPUs (Intel Xeon).", "Our DFT code, r²SCAN DFPT Γ-point phonons, permittivity and Born charges with their ground state (60 atoms, 12 k-points, further k-points of its own for the field's response): 4.8 min on 16 vCPUs (Intel Xeon).", "pydefect, finite-size charge corrections, 15 runs: 2 to 3 s each on 4 vCPUs, summing to 39 s.", "Its runs, timed or not, include those on the perfect crystal, and the semilocal search for the defect's structures."]}}